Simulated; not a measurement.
{"formula": "CaLaFeTiO6", "space_group": "Pc", "property": "magnetic ground state among collinear orders", "method": {"name": "r²SCAN+U (U = 2.5 eV on Fe and 1.4 eV on Ti)", "program": "dft", "known_error": "On oxides and halides with a U in our tests, it told rightly whether a magnet has a net moment or is an antiferromagnet in 158 of 184, missed measured ordered moments by 0.3 μB on average, and gave an order to 10 of 11 that really have none. Its competing phases and elements may have used one too. Put on one zero, their energies agreed within 0.13 meV per atom in nine of ten, but about one magnetic run in fifty ended in another state."}, "notes": ["The moments are spins alone, and a site's is that within a sphere whose radius is about 0.4 of its atom's shortest bond.", "A label such as O1 counts that element's sites, in the structure's order.", "In our tests on oxides, the gap in r²SCAN with a U missed measured ones by 0.5 eV on average, and was about as often too wide as too narrow."], "caution": "Some of these results are doubtful; see the notes after them.", "values": {"magnetic_order": "antiferromagnetic", "kind_of_order_is_decided_in_this_method": true, "net_moment_μB_per_formula_unit": 0.0, "site_moments_μB": {"Fe": [3.99, -3.99], "O1": [0.09, -0.09], "O2": [0.09, -0.09], "O3": [0.09, -0.09], "O4": [0.09, -0.09], "O5": [0.09, -0.09], "O6": [0.09, -0.09]}, "list_of_orders": [{"order": "spins opposed in none of the Fe–Fe pairs at 5.47 Å, half at 5.50 Å and all at 5.53 Å", "energy_meV_per_magnetic_atom": -15.3}, {"order": "the ground state's order (spins opposed in all of the Fe–Fe pairs at 5.47 Å, half at 5.50 Å and none at 5.53 Å)", "energy_meV_per_magnetic_atom": -15.3}, {"order": "spins opposed in all of the Fe–Fe pairs at 5.47 Å, half at 5.50 Å and all at 5.53 Å", "energy_meV_per_magnetic_atom": -8.6}, {"order": "spins opposed in none of the Fe–Fe pairs at 5.47 Å, half at 5.50 Å and none at 5.53 Å", "energy_meV_per_magnetic_atom": -6.3}, {"order": "parallel spins", "energy_meV_per_magnetic_atom": 0}]}, "structure": {"cell": {"a": 5.474, "b": 5.533, "c": 9.497, "beta": 125.18}, "sites": [["Ca", "2a", 0, 0.2071, 0], ["La", "2a", 0.4849, 0.2808, 0.5007], ["Fe", "2a", 0.7397, 0.2508, 0.2497], ["Ti", "2a", 0.2419, 0.2497, 0.7516], ["O", "2a", 0.0672, 0.0318, 0.2889], ["O", "2a", 0.4032, 0.4649, 0.2071], ["O", "2a", 0.4827, 0.0372, 0.7122], ["O", "2a", 0.5682, 0.2658, 0.9963], ["O", "2a", 0.9227, 0.2293, 0.5038], ["O", "2a", 0.9966, 0.456, 0.7921]], "relaxed_in": "r²SCAN+U (U = 2.5 eV on Fe and 1.4 eV on Ti)", "starting_structure": "a calculated one from the Materials Project"}, "ground_state": {"method": "r²SCAN+U", "program": "dft", "energy_above_hull_meV_per_atom": 13}, "notes_on_the_results": {"notes": ["By their coarse meshes of k-points, the list's energies can be several meV off.", "Spins are opposed in all of the Fe–Fe pairs at 5.47 Å and in half at 5.50 Å. The spins form alternating (100) layers, 4.5 Å apart.", "This is the lowest state found from 13 collinear starts. The list's distances and energies, per Fe, are from rougher runs with fewer k-points, on the structure relaxed from parallel spins. With the full k-points, and relaxed only where that promised a gain, this state lies 15.3 meV per Fe below parallel spins. Relaxing this order promised next to no gain, so its structure is the one to which the parallel start relaxed. The list leaves out further states, from −4.7 up."]}}